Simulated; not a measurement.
{"formula": "Fe6GaAl", "space_group": "P4/mmm", "property": "magnetic moments under pressure", "method": {"name": "r²SCAN, from cells of slightly less and more volume with the shape and atoms relaxed, at 0 K", "program": "dft", "known_error": "In our tests of r²SCAN on three strongly magnetic metals, the net moment's fall with pressure was within 12% of the measured one in two of them, but three times too small in YFe₂, and in 29 crystals whose d ln m/d ln V was 1 or more, another meta-GGA found no magnetic order in half, and typically differed by a factor of two in the rest."}, "notes": ["The remaining notes are on the crystal's structure and ground state.", "r²SCAN puts the magnetic metals Cr, Fe and Co too low in energy beside many of their compounds, so one that has been made can seem unstable, most of all where that element is among its competing phases.", "r²SCAN can give a metal moments that are too large, or that the real one lacks, and can choose the wrong order."], "caution": "Some of these results are doubtful; see the notes after them.", "structure": {"cell": {"a": 3.658, "c": 7.22}, "sites": [["Fe", "1a", 0, 0, 0], ["Fe", "1b", 0, 0, 0.5], ["Fe", "4i", 0, 0.5, 0.2502], ["Ga", "1c", 0.5, 0.5, 0], ["Al", "1d", 0.5, 0.5, 0.5]], "relaxed_in": "r²SCAN", "starting_structure": "a guess, made by putting other elements into another crystal's structure, and relaxing or resizing it with learned potentials"}, "values": {"log_moment_slope_with_log_volume": null, "hydrostatic_bulk_modulus_GPa": null}, "ground_state": {"method": "r²SCAN", "program": "dft", "energy_above_hull_meV_per_atom": 7, "magnetic_order": "ferromagnetic"}, "notes_on_the_results": {"notes": ["Under pressure the cell's shape doesn't follow smoothly, so the numbers that follow may be far off, and don't count as results. With 2% less and more volume (steps of 0.02 in ln V), and the shape and atoms relaxed, in the same magnetic order, the pressure changes by +3.62 and −3.32 GPa, which is a bulk modulus of 173 GPa. Each 1% of volume changes a by 0.66% and c by −0.33%. The integral of the spin density's size, which is 2.09 μB per atom, changes by −1.16% when squeezed and by +1.34% when stretched, so d ln m/d ln V is 0.63. The net moment changes by −0.106 and +0.155 μB per formula unit."]}, "run_times": {"this_property": ["r²SCAN relaxation in a fixed cell, 7 runs (8 atoms, 968 k-points, spin-polarised): from 10 s (1 step) to 41 s (3 steps) on 16 vCPUs (AMD EPYC), summing to 2.4 min."]}}